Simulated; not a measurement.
{"formula": "MgAl2O4", "space_group": "Cmcm", "property": "point defect", "of": {"defect": "Li on Mg's site"}, "method": {"name": "r²SCAN supercell at one k-point, searched from several starting structures in PBEsol, corrected for its size, and set against HSE06's band edges", "program": "VASP 6.6.1, with our DFT code for the band edges and the permittivity, and pydefect 0.10.1 for the correction", "known_error": "Twenty-four acceptors' levels were 0.26 eV from measured ones on average, and mostly too deep, and localised holes were up to 0.8 eV too deep; formation energies were 0.5 eV off for Schottky and Frenkel pairs, nearly all in halides, and a like calculation of neutral oxygen vacancies was 0.8 eV off."}, "notes": ["Charges from +1 to −1 were calculated, in a supercell of 112 atoms whose images lie 10.7 Å apart. There, at one mean-value k-point, away from Γ, VASP relaxed seven defect structures with PBEsol, and then, with r²SCAN, the best at each charge that the defect held. A relaxation stops, often at its first step in the second functional, once it is predicted to gain under 4 meV more in the first or 8 meV in the second, and that gain is counted. One that runs out of steps may have up to 50 meV left. The size correction (after Kumagai and Oba) uses a static permittivity of 11.5 to 18.4 by axis.", "The remaining notes are on the crystal's structure and ground state.", "The gap in r²SCAN is typically 20 to 30% too narrow, by our tests."], "caution": "Some of these results are doubtful; see the notes after them.", "structure": {"cell": {"a": 2.775, "b": 9.17, "c": 9.372}, "sites": [["Mg", "4c", 0, 0.1113, 0.25], ["Al", "8f", 0, 0.3656, 0.0731], ["O", "4a", 0, 0, 0], ["O", "4c", 0, 0.4518, 0.25], ["O", "8f", 0, 0.2699, 0.6101]], "relaxed_in": "r²SCAN", "starting_structure": "a calculated one from the Open Quantum Materials Database"}, "values": {"host_band_gap_eV": 7.12, "stable_charges": [0, -1], "further_charges_may_be_stable": true, "transition_levels": [{"charges": "0/-1", "above_valence_band_eV": 1.62, "below_conduction_band_eV": 5.5, "kind": "hole localised at the defect"}], "formation_energy_with_fermi_level_at_valence_band_top_eV": {"+1": 2.07, "0": 1.54, "-1": 3.16}, "formation_energy_with_fermi_level_in_mid_gap_eV": -0.4, "growth_for_these_energies": {"favours_the_defect": "most", "chemical_potentials_from_elements_at_0_K_eV": {"Li": -3.37, "Mg": -4.85}, "in_equilibrium_with": ["the phases into which the crystal would decompose, in its place", "O₂ gas at 1000 K and 1 bar", "solid MgO from the Materials Project", "solid LiAl₅O₈ from the Materials Project"]}, "unpaired_electrons": {"0": 1, "-1": 0}, "capture_of_a_carrier": {"charge_before": 0, "captures": "electron", "zero_phonon_line_eV": 5.5, "relaxation_energy_eV": 1.48, "mean_phonon_energy_meV": 74, "huang_rhys_factor": 20.1, "classical_barrier_to_nonradiative_capture_eV": 2.71, "emission_peak_if_radiative_eV": 4.01, "emission_width_at_300_K_eV": 0.83}}, "ground_state": {"method": "r²SCAN", "program": "our DFT code", "energy_above_hull_meV_per_atom": 97, "magnetic_order": "none"}, "notes_on_the_results": {"notes": ["Aligned by the mean electrostatic potential, HSE06's valence-band top lies 0.93 eV below r²SCAN's, and its conduction-band bottom 0.04 eV above r²SCAN's, whose gap is 6.15 eV with the supercell's settings. Unless it is said below, a deep level stays put while those edges move, so its depth changes by that edge's shift.", "At the level (0/−1) the hole is localised on a single O (one with 2 Al, 1 Li and 1 Mg neighbours). Its energy is taken from the orbital that it empties, in the distorted cell with that orbital filled, since r²SCAN would spread it out, and moves with the valence-band top from r²SCAN to HSE06. It isn't known whether the defect can turn positive, since no starting structure put a second hole into the first one's distortion.", "At a charge of −1, it has 6 O at 1.95 to 2.30 Å, where Mg had 6 O at 2.02 to 2.20 Å. At a charge of 0 the defect has the localised hole. 76% of its orbital is on one O, with 15% in all on two more O nearby. The first O's 2 bonds to Al, of 1.81 Å, lengthen by 0.11 Å, its bond to Li, of 1.95 Å, lengthens by 0.27 Å, and its bond to Mg, of 1.99 Å, lengthens by 0.12 Å.", "At a charge of +1 it or the atoms near it can rearrange, but the best such structure that was found misses being stable by 0.52 eV where it comes nearest: it has 6 O at 2.01 to 2.08 Å, where Mg had 6 O at 2.02 to 2.20 Å, and lies 0.3 Å off the site.", "These energies put the crystal 55 meV per atom above its competing phases of other formulas, so it is taken as level with them, which narrows the chemical potentials' range or fixes them.", "At a charge of 0 the defect can capture an electron from the conduction-band bottom, which frees 5.50 eV. The atoms then move, by 1.6 amu^½ Å in mass-weighted distance, and give 1.48 eV to phonons, so the emission peaks at 4.01 eV. Of that relaxation, 0.48 eV is the correction for the cell's size, mostly for the ions' polarisation beyond it. The motion and its forces are only those within the cell. By the forces that set off that motion, the phonons' mean energy is 74 meV, and so the Huang–Rhys factor is 20. That makes the band 0.78 eV wide at half its height in the cold, and 0.83 eV at 300 K. The two states' parabolas cross 2.7 eV up, which is the classical barrier to capture without light. Any error in HSE06's gap passes into these energies. Stiff modes rule the phonons' mean energy, so the Huang–Rhys factor is a lower bound. In our tests in GaN, this method's emission peaks were 0.15 to 0.9 eV too low.", "By this method a hole also traps itself in the perfect crystal, by 0.88 eV, so no more than the rest of its depth binds it to the defect.", "O₂ is taken as no richer than at 1000 K and 1 bar, and all else is at 0 K. With the Fermi level less than 3.95 eV below the conduction-band bottom its energy is below zero, so it would form until it had pushed the Fermi level back. No growth is in equilibrium with so unstable a crystal. Its own atoms' chemical potentials are on average 0.06 eV higher than those that are used, and one element's may be several times that, which would shift the formation energies, but not the levels.", "Only the nearest neighbours are listed, so longer bonds may be left out. HSE06 often makes so wide a gap too narrow, by a few tenths of an eV or, in the widest, by over 2 eV, so levels may lie further from one edge or both than is given, and one just inside the true gap may be missed. The edges' error also passes into the formation energies of charged states, and of those with a shallow or localised carrier.", "The remaining notes are on the crystal's structure and ground state.", "The crystal lies 97 meV per atom above another structure of this formula, a measured one (COD 9005807) in space group Fd-3m."]}, "run_times": {"this_property": ["Our DFT code, r²SCAN single point (14 atoms, 80 k-points): 6 s on 4 vCPUs (AMD EPYC).", "Our DFT code, HSE06 single point with band energies (14 atoms, 40 k-points, bands at 3 k-points): 22 s on 16 vCPUs (AMD EPYC).", "Our DFT code, r²SCAN single point with band energies (14 atoms, 225 k-points, bands at 4 k-points): 14 s on 4 vCPUs (Intel Xeon).", "Our DFT code, r²SCAN DFPT Γ-point phonons, permittivity and Born charges with their ground state (14 atoms, 80 k-points, further k-points of its own for the field's response): 14 s on 16 vCPUs (AMD EPYC).", "pydefect, finite-size charge corrections, 15 runs: 2 to 3 s each on 4 vCPUs (Intel Xeon), summing to 31 s.", "Its runs, timed or not, include those on the perfect crystal, and any on an element, but not those behind its hull of competing phases."]}}